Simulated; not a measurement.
{"fragment": "CH3NCH", "formula": "C2H4N", "face": "NiAl(110)", "about": "Part of a network of reactions for the thermal atomic layer deposition of NiAl on itself. The slab was cut from the crystal at rev-vdW-DF2's lattice (a = 2.881 Å), and is 6.2 Å thick, with its lowest 50% of atoms held and Al and Ni outermost. In rev-vdW-DF2 it had the lowest surface energy of 8 endings of 5 low-index faces that aren't polar, each in its smallest cell, at chemical potentials midway between those of the film's equilibria with its two neighbouring solids. In rev-vdW-DF2's tests of this slab with Cl, CO and an adatom, a finer k-mesh than the energies' moved an energy of adsorption by up to 0.02 eV (1.2%), a wider cell (where the site was the same) by 0.01 eV (1.1%), and more held layers by 0.04 eV (2.9%), where the percentages are of those energies' mean size.", "method": "Plane-wave PAW DFT. rev-vdW-DF2 made the structures and vibrations, from starts that learned potentials proposed, and r²SCAN+rVV10, optB88-vdW and RPBE are single points on those structures. optB88-vdW is close kin to rev-vdW-DF2, so their agreement shows little, and RPBE has no dispersion, so it binds large fragments too weakly. A star marks what is adsorbed. Each fragment is alone in its cell on a clean face, where a film that grows is crowded and rough. Energies are electronic, with no zero-point energy unless they say so. The slab is Al32Ni32, with its lowest 32 atoms held, in a cell of 0.94 nm² by 22.5 Å, with a dipole correction. Its k-mesh is 2×2 shifted for structures and 3×3 for energies, which are extrapolated from a Gaussian smearing of 0.2 eV. Each energy had a search for lower electronic states. rev-vdW-DF2's also tested for a magnet, and the other methods have spin only where it found one. Free molecules and solids were relaxed in rev-vdW-DF2 too, in cells and meshes of their own, and each method has one cutoff for them and the slab. Atoms count as bonded within 1.22 times the sum of their covalent radii plus 0.1 Å, and hollows of different stacking aren't told apart. Wavenumbers are with the slab held still, so by the reduced mass the stretch of a bond to one of its atoms is too low, by up to about half where that atom is much the lighter.", "search": "The learned potential PET-MAD relaxed 112 starts, which were made by docking it at random sites. It then tried 64 changes to the lowest. Another learned potential relaxed 144 more starts. DFT relaxed 3 of the proposed structures.", "known_errors": ["Against 9 binding energies of H, O and small molecules on Ru, Rh and Ir, derived from measurements, the mean absolute error was 0.33 eV (29% of the mean size) in rev-vdW-DF2, 0.49 (43%) in r²SCAN+rVV10, 0.33 (29%) in optB88-vdW and 0.29 (25%) in RPBE. In rev-vdW-DF2, all of them were too strong. RPBE's error is mostly that of NH₃ and two alkanes, which it binds too weakly or not at all. In rev-vdW-DF2, 7 differences between them of over 0.2 eV (0.61 on average) were 25% off, and 100% had the right sign. So rev-vdW-DF2 missed our pass mark (0.2 eV and 25%, with differences under 50% off and 85% right in sign). Trends between faces are barely tested. No measured case had a halogen, a precursor or a large ligand, or was on Mo or a compound.", "A random 75 early fragments were searched again, about three times as hard and from another seed. In rev-vdW-DF2 that found a state over 0.1 eV lower (3% of a mean formation energy) in 6 of them, by at most 0.8 eV. The larger ones among them had had about 50 to 65 starts on PET-MAD, where later ones have 112."], "formation_energy_eV": {"reaction": "2 CH4(g) + NH3(g) → CH3NCH* + 3.5 H2(g)", "rev-vdW-DF2": 2.13, "r²SCAN+rVV10": 2.28, "optB88-vdW": 2.11, "RPBE": 3.28, "range": "1.17 eV, 48% of their mean size (0.17 eV without RPBE)", "signs": "agree"}, "in_rev-vdW-DF2": {"bonded": "C to 1 Al and 2 Ni; N to 1 Al and 1 Ni", "bonds_to_the_slab_Å": {"C1–Ni(s)": [1.96, 2.15], "C1–Al(s)": [2.25], "N3–Al(s)": [1.93], "N3–Ni(s)": [2.05]}, "own_bonds_Å": {"C1–H2": 1.11, "C1–N3": 1.38, "N3–C4": 1.47, "C4–H5": 1.1, "C4–H6": 1.1, "C4–H7": 1.1}, "bader_charge_e": -1.09, "bader_charges_e": {"C1": -0.17, "H2": 0.02, "N3": -1.32, "C4": 0.31, "H5": 0.03, "H6": 0.02, "H7": 0.02}, "work_function_eV": {"clean": 4.89, "with_it": 4.2}, "d_band_centre_of_the_bonded_atoms_when_clean_eV": -1.53, "largest_move_of_a_slab_atom_Å": 0.2, "wavenumbers_cm-1": "120 166 186 228 287 338 411 586 770 931 1083 1100 1213 1267 1390 1423 1434 2868 2918 2990 3008", "poses_and_their_eV_above_it_on_the_structures_mesh": [["C to 1 Al and 2 Ni; N to 1 Al and 1 Ni", 0.0], ["C to 1 Al and 1 Ni; N to 1 Al and 1 Ni", 0.14], ["C to 1 Ni; N to 1 Al", 0.15]], "structure_Å": "C1 0.00 0.00 1.26; H2 0.54 -0.33 2.17; N3 -0.59 1.24 1.43; C4 -0.51 1.89 2.75; H5 -1.20 1.38 3.45; H6 -0.82 2.94 2.65; H7 0.51 1.85 3.14; Al(s) 1.58 -0.90 -0.06; Ni(s) 0.83 1.52 -0.02; Ni(s) -0.93 -1.04 -0.11; Al(s) -1.88 1.54 0.02"}, "run_times": ["a search for a fragment's poses with the learned potential PET-MAD (71 atoms): 398 s on 16 vCPUs (AMD EPYC).", "relaxations with a learned potential, and not DFT (71 atoms): 12 s on one shared H100.", "rev-vdW-DF2 relaxation of a slab, 4 runs (64 to 71 atoms): 23 to 87 s each on 16 vCPUs (AMD EPYC).", "rev-vdW-DF2 single point on a slab, with a search for lower electronic states, 3 runs (64 to 71 atoms): 11 to 204 s each on 16 vCPUs (AMD EPYC).", "r²SCAN+rVV10 single point on a slab, with a search for lower electronic states, 2 runs (64 to 71 atoms): 71 to 125 s each on 16 vCPUs (AMD EPYC).", "optB88-vdW single point on a slab, with a search for lower electronic states, 2 runs (64 to 71 atoms): 18 to 41 s each on 16 vCPUs (AMD EPYC).", "RPBE single point on a slab, with a search for lower electronic states, 2 runs (64 to 71 atoms): 17 to 38 s each on 16 vCPUs (AMD EPYC).", "rev-vdW-DF2 force constants of an adsorbate by finite differences in the DFT code, 2 runs (71 atoms): 244 to 250 s each on 16 vCPUs (AMD EPYC)."]}